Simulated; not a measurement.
{"formula": "Co3Ir", "space_group": "I4/mmm", "property": "magnetic ground state among collinear orders", "method": {"name": "r²SCAN", "program": "dft", "known_error": "On metals of V to Ni other than oxides and halides in our tests, it told rightly whether a magnet has a net moment or is an antiferromagnet in 82 of 96, made strong magnets' net moments 14% too large on average, and gave moments to 13 of 22 that have no magnetic order. Its competing phases and elements may have used any of our builds. Put on one zero, their energies agreed within 0.13 meV per atom in nine of ten, but about one magnetic run in fifty ended in another state."}, "notes": ["The moments are spins alone, and a site's is that within a sphere whose radius is about 0.4 of its atom's shortest bond.", "A label such as Co1 counts that element's sites, in the structure's order.", "The values with spin–orbit coupling rest on a further run, with no atom moved and the spins started along c. All the others leave it out.", "Moments that are too large can reverse the polarisation's sign, as they do in iron.", "r²SCAN puts the magnetic metals Cr, Fe and Co too low in energy beside many of their compounds, so one that has been made can seem unstable, most of all where that element is among its competing phases.", "In our tests r²SCAN made most magnetic metals' net moments too large, a few by over half. A weak moment can be several times too large, and even a large one may not be real.", "The magnetic orders were compared without spin–orbit coupling, which is strong on Ir, and can change which is lowest."], "caution": "Some of these results are doubtful; see the notes after them.", "structure": {"cell": {"a": 3.649, "c": 7.231}, "sites": [["Co", "2a", 0, 0, 0], ["Co", "4d", 0, 0.5, 0.25], ["Ir", "2b", 0, 0, 0.5]], "relaxed_in": "r²SCAN", "starting_structure": "a calculated one from the Alexandria database"}, "values": {"magnetic_order": "ferromagnetic", "kind_of_order_is_decided_in_this_method": true, "net_moment_μB_per_formula_unit": 6.87, "magnetisation_T": 1.66, "site_moments_μB": {"Co1": 2.07, "Co2": 2.1, "Ir": 0.89}, "spin_polarisation_at_fermi_level_percent": -60, "with_spin_orbit": {"sizes_of_spin_moments_μB": {"Co": 2.08, "Ir": 0.86}, "net_spin_moment_μB_per_formula_unit": 6.82}, "without_it_on_the_same_k_points": {"sizes_of_spin_moments_μB": {"Co": 2.09, "Ir": 0.89}, "net_spin_moment_μB_per_formula_unit": 6.89}, "list_of_orders": [{"order": "parallel spins", "energy_meV_per_magnetic_atom": 0}, {"order": "spins opposed in half of the Co1–Co2 pairs at 2.57 Å and none of the Co2–Co2 pairs at 2.58 Å (no moment on Ir)", "energy_meV_per_magnetic_atom": 164}, {"order": "spins opposed in half of the Co1–Co2 pairs at 2.57 Å, half of the Co2–Ir pairs at 2.57 Å and all of the Co2–Co2 pairs at 2.58 Å (0.5 μB on Ir)", "energy_meV_per_magnetic_atom": 190}, {"order": "spins opposed in all of the Co1–Co2 pairs at 2.57 Å, none of the Co2–Ir pairs at 2.57 Å and none of the Co2–Co2 pairs at 2.58 Å (0.4 μB on Ir)", "energy_meV_per_magnetic_atom": 259}]}, "ground_state": {"method": "r²SCAN", "program": "dft", "energy_above_hull_meV_per_atom": 27}, "notes_on_the_results": {"notes": ["By their coarse meshes of k-points, the list's energies can be several meV off.", "The polarisation is averaged over about 0.1 eV, and is negative since it favours the minority spin.", "Another structure of this formula, one built by analogy with a form of Mn₃Ir, in space group P6_3/mmc, lies 11 meV per atom below the crystal.", "This is the lowest state found from 15 collinear starts. The list's distances and energies, per Co, are from rougher runs with fewer k-points, on the structure relaxed from parallel spins. With the two compared states relaxed and with the full k-points, the best other state lies 152 meV per Co higher. The list leaves out further states, from +196 up."]}}